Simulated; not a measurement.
{"series": "on α-cristobalite SiO₂(101) with 4.9 single silanols per nm²: first CuL₂ binds at O–H and loses L as HL; and in this step H₂O replaces the grafted group's L with OH, releasing HL", "what_changes": "the ligand L", "about": "These values are gathered from the members' own records, and the series may have further members that aren't given here. A pair of members is compared in the methods that have both. The methods disagree on it if two put it in opposite orders, each by more than any stated margin, and it's otherwise too close to tell if one is within that margin. Signs are counted likewise. A percentage is null where the mean size is within the margin. Agreement between methods doesn't show that they're right.", "quantities": [{"quantity": "the barrier from the lowest earlier minimum on the surface to the saddle, in eV"}, {"quantity": "the largest rise on the whole way from the reactants to the products, any desorption included, in eV", "methods_and_checks": [{"for": ["acac", "dmap"], "about": "Plane-wave PAW DFT on slabs in the DFT code, with no zero-point terms. A learned potential proposed the structures, r²SCAN+rVV10 converged them, and any other method is a single point on those. This sort of step missed our check against measurements. Against 4 measured apparent activation energies, of silanes with silica's OH and of water with Al–CH₃, with zero-point terms added, r²SCAN+rVV10 was off by 0.27 eV on average (31% of their mean size), and too low in 2. On the same structures the error was 0.26 eV (30%) in HSE06-D3(BJ), 0.28 eV (33%) in rev-vdW-DF2, 0.48 eV (56%) in RPBE. Of 5 differences over 0.3 eV between those cases, r²SCAN+rVV10 had the right sign in 3, and was off by 0.45 eV (55%) on average. One reference was measured in supercritical CO₂, and one is our slope through two measured rates. No barrier of a metal precursor, or on a nitride, was checked. As a rough test of energies, one molecule's ligand exchanges in r²SCAN+rVV10 released this share of a whole cycle's measured heat, which includes the film's condensation: 72% for Al₂O₃. RPBE has no dispersion term, so can put a state that dispersion binds, as it does a large adsorbed molecule, far too high. The methods' agreement is therefore also counted without it. A value “on a cluster” is a hybrid's on the slab, corrected to the named method on a cluster that is cut from it, and so isn't independent of that hybrid's."}, {"for": ["hfac"], "about": "Plane-wave PAW DFT on slabs in the DFT code, with no zero-point terms. A learned potential proposed the structures, r²SCAN+rVV10 converged them, and any other method is a single point on those. This sort of step missed our check against measurements. Against 4 measured apparent activation energies, of silanes with silica's OH and of water with Al–CH₃, with zero-point terms added, r²SCAN+rVV10 was off by 0.27 eV on average (31% of their mean size), and too low in 2. On the same structures the error was 0.26 eV (30%) in HSE06-D3(BJ), 0.28 eV (33%) in rev-vdW-DF2, 0.48 eV (56%) in RPBE. Of 5 differences over 0.3 eV between those cases, r²SCAN+rVV10 had the right sign in 3, and was off by 0.45 eV (55%) on average. One reference was measured in supercritical CO₂, and one is our slope through two measured rates. No barrier of a metal precursor, or on a nitride, was checked. As a rough test of energies, one molecule's ligand exchanges in r²SCAN+rVV10 released this share of a whole cycle's measured heat, which includes the film's condensation: 72% for Al₂O₃. RPBE has no dispersion term, so can put a state that dispersion binds, as it does a large adsorbed molecule, far too high. The methods' agreement is therefore also counted without it."}], "members": [{"member": "acac", "note": "Its own record lists a doubt.", "r²SCAN+rVV10": 1.99, "HSE06-D3(BJ)": 1.89, "rev-vdW-DF2": 1.67, "RPBE": 0.96, "ωB97M-V": 2.0}, {"member": "dmap", "r²SCAN+rVV10": 2.18, "HSE06-D3(BJ)": 2.09, "rev-vdW-DF2": 2.03, "RPBE": 0.96, "ωB97M-V on a cluster": 2.12}, {"member": "hfac", "note": "Its own record lists a doubt.", "r²SCAN+rVV10": 2.0, "HSE06-D3(BJ)": 1.84, "rev-vdW-DF2": 1.63, "RPBE": 1.32, "ωB97M-V": 1.97}], "agreement": {"margin": 0.03, "all methods but RPBE and ωB97M-V on a cluster": {"on_each_member's_sign": {"agree": 3, "disagree": 0}, "on_each_pair's_order": {"agree": 2, "disagree": 0, "too_close_to_tell": 1}}, "all methods": {"on_each_member's_sign": {"agree": 3, "disagree": 0}, "on_each_pair's_order": {"agree": 0, "disagree": 2, "too_close_to_tell": 1}}, "HSE06-D3(BJ) against r²SCAN+rVV10": {"on_each_member's_sign": {"agree": 3, "disagree": 0}, "on_each_pair's_order": {"agree": 2, "disagree": 0, "too_close_to_tell": 1}, "mean_difference": -0.117, "mean_absolute_difference_as_percent_of_the_mean_size": 5.7, "mean_absolute_difference_in_changes_between_members_as_percent_of_their_mean_size": 36.8}, "rev-vdW-DF2 against r²SCAN+rVV10": {"on_each_member's_sign": {"agree": 3, "disagree": 0}, "on_each_pair's_order": {"agree": 2, "disagree": 0, "too_close_to_tell": 1}, "mean_difference": -0.28, "mean_absolute_difference_as_percent_of_the_mean_size": 13.6, "mean_absolute_difference_in_changes_between_members_as_percent_of_their_mean_size": 115.8}, "ωB97M-V against r²SCAN+rVV10": {"on_each_member's_sign": {"agree": 2, "disagree": 0}, "on_each_pair's_order": {"agree": 0, "disagree": 0, "too_close_to_tell": 1}, "mean_difference": -0.01, "mean_absolute_difference_as_percent_of_the_mean_size": 1.0, "mean_absolute_difference_in_changes_between_members_as_percent_of_their_mean_size": null}, "RPBE against r²SCAN+rVV10": {"on_each_member's_sign": {"agree": 3, "disagree": 0}, "on_each_pair's_order": {"agree": 0, "disagree": 1, "too_close_to_tell": 2}, "mean_difference": -0.977, "mean_absolute_difference_as_percent_of_the_mean_size": 47.5, "mean_absolute_difference_in_changes_between_members_as_percent_of_their_mean_size": 284.2}}}, {"quantity": "the saddle's energy from the gas, in eV"}, {"quantity": "the adsorption energy, in eV", "methods_and_checks": [{"for": ["acac", "dmap"], "about": "Plane-wave PAW DFT on slabs in the DFT code, with no zero-point terms. A learned potential proposed the structures, r²SCAN+rVV10 converged them, and any other method is a single point on those. This sort of step missed our check against measurements. Against 4 measured apparent activation energies, of silanes with silica's OH and of water with Al–CH₃, with zero-point terms added, r²SCAN+rVV10 was off by 0.27 eV on average (31% of their mean size), and too low in 2. On the same structures the error was 0.26 eV (30%) in HSE06-D3(BJ), 0.28 eV (33%) in rev-vdW-DF2, 0.48 eV (56%) in RPBE. Of 5 differences over 0.3 eV between those cases, r²SCAN+rVV10 had the right sign in 3, and was off by 0.45 eV (55%) on average. One reference was measured in supercritical CO₂, and one is our slope through two measured rates. No barrier of a metal precursor, or on a nitride, was checked. As a rough test of energies, one molecule's ligand exchanges in r²SCAN+rVV10 released this share of a whole cycle's measured heat, which includes the film's condensation: 72% for Al₂O₃. RPBE has no dispersion term, so can put a state that dispersion binds, as it does a large adsorbed molecule, far too high. The methods' agreement is therefore also counted without it. A value “on a cluster” is a hybrid's on the slab, corrected to the named method on a cluster that is cut from it, and so isn't independent of that hybrid's."}, {"for": ["hfac"], "about": "Plane-wave PAW DFT on slabs in the DFT code, with no zero-point terms. A learned potential proposed the structures, r²SCAN+rVV10 converged them, and any other method is a single point on those. This sort of step missed our check against measurements. Against 4 measured apparent activation energies, of silanes with silica's OH and of water with Al–CH₃, with zero-point terms added, r²SCAN+rVV10 was off by 0.27 eV on average (31% of their mean size), and too low in 2. On the same structures the error was 0.26 eV (30%) in HSE06-D3(BJ), 0.28 eV (33%) in rev-vdW-DF2, 0.48 eV (56%) in RPBE. Of 5 differences over 0.3 eV between those cases, r²SCAN+rVV10 had the right sign in 3, and was off by 0.45 eV (55%) on average. One reference was measured in supercritical CO₂, and one is our slope through two measured rates. No barrier of a metal precursor, or on a nitride, was checked. As a rough test of energies, one molecule's ligand exchanges in r²SCAN+rVV10 released this share of a whole cycle's measured heat, which includes the film's condensation: 72% for Al₂O₃. RPBE has no dispersion term, so can put a state that dispersion binds, as it does a large adsorbed molecule, far too high. The methods' agreement is therefore also counted without it."}], "members": [{"member": "acac", "note": "Its own record lists a doubt.", "r²SCAN+rVV10": -0.98, "CCSD(T) on a cluster": -1.0, "HSE06-D3(BJ)": -0.89, "rev-vdW-DF2": -0.73, "RPBE": -0.25, "ωB97M-V": -0.95}, {"member": "dmap", "r²SCAN+rVV10": -0.74, "CCSD(T) on a cluster": -0.71, "HSE06-D3(BJ)": -0.72, "rev-vdW-DF2": -0.7, "RPBE": -0.38, "ωB97M-V on a cluster": -0.72}, {"member": "hfac", "note": "Its own record lists a doubt.", "r²SCAN+rVV10": -1.06, "HSE06-D3(BJ)": -0.99, "rev-vdW-DF2": -0.81, "RPBE": -0.43, "ωB97M-V": -1.03}], "agreement": {"margin": 0.03, "all methods but CCSD(T) on a cluster and RPBE and ωB97M-V on a cluster": {"on_each_member's_sign": {"agree": 3, "disagree": 0}, "on_each_pair's_order": {"agree": 2, "disagree": 0, "too_close_to_tell": 1}}, "all methods": {"on_each_member's_sign": {"agree": 3, "disagree": 0}, "on_each_pair's_order": {"agree": 2, "disagree": 1}}, "HSE06-D3(BJ) against r²SCAN+rVV10": {"on_each_member's_sign": {"agree": 3, "disagree": 0}, "on_each_pair's_order": {"agree": 3, "disagree": 0}, "mean_difference": 0.06, "mean_absolute_difference_as_percent_of_the_mean_size": 6.5, "mean_absolute_difference_in_changes_between_members_as_percent_of_their_mean_size": 21.9}, "rev-vdW-DF2 against r²SCAN+rVV10": {"on_each_member's_sign": {"agree": 3, "disagree": 0}, "on_each_pair's_order": {"agree": 2, "disagree": 0, "too_close_to_tell": 1}, "mean_difference": 0.18, "mean_absolute_difference_as_percent_of_the_mean_size": 19.4, "mean_absolute_difference_in_changes_between_members_as_percent_of_their_mean_size": 65.6}, "ωB97M-V against r²SCAN+rVV10": {"on_each_member's_sign": {"agree": 2, "disagree": 0}, "on_each_pair's_order": {"agree": 1, "disagree": 0}, "mean_difference": 0.03, "mean_absolute_difference_as_percent_of_the_mean_size": 2.9, "mean_absolute_difference_in_changes_between_members_as_percent_of_their_mean_size": 0.0}, "RPBE against r²SCAN+rVV10": {"on_each_member's_sign": {"agree": 3, "disagree": 0}, "on_each_pair's_order": {"agree": 2, "disagree": 1}, "mean_difference": 0.573, "mean_absolute_difference_as_percent_of_the_mean_size": 61.9, "mean_absolute_difference_in_changes_between_members_as_percent_of_their_mean_size": 115.6}, "CCSD(T) on a cluster against r²SCAN+rVV10": {"on_each_member's_sign": {"agree": 2, "disagree": 0}, "on_each_pair's_order": {"agree": 1, "disagree": 0}, "mean_difference": 0.005, "mean_absolute_difference_as_percent_of_the_mean_size": 2.9, "mean_absolute_difference_in_changes_between_members_as_percent_of_their_mean_size": 20.8}}}, {"quantity": "the reaction energy, in eV", "methods_and_checks": [{"for": ["acac", "dmap"], "about": "Plane-wave PAW DFT on slabs in the DFT code, with no zero-point terms. A learned potential proposed the structures, r²SCAN+rVV10 converged them, and any other method is a single point on those. This sort of step missed our check against measurements. Against 4 measured apparent activation energies, of silanes with silica's OH and of water with Al–CH₃, with zero-point terms added, r²SCAN+rVV10 was off by 0.27 eV on average (31% of their mean size), and too low in 2. On the same structures the error was 0.26 eV (30%) in HSE06-D3(BJ), 0.28 eV (33%) in rev-vdW-DF2, 0.48 eV (56%) in RPBE. Of 5 differences over 0.3 eV between those cases, r²SCAN+rVV10 had the right sign in 3, and was off by 0.45 eV (55%) on average. One reference was measured in supercritical CO₂, and one is our slope through two measured rates. No barrier of a metal precursor, or on a nitride, was checked. As a rough test of energies, one molecule's ligand exchanges in r²SCAN+rVV10 released this share of a whole cycle's measured heat, which includes the film's condensation: 72% for Al₂O₃. RPBE has no dispersion term, so can put a state that dispersion binds, as it does a large adsorbed molecule, far too high. The methods' agreement is therefore also counted without it. A value “on a cluster” is a hybrid's on the slab, corrected to the named method on a cluster that is cut from it, and so isn't independent of that hybrid's."}, {"for": ["hfac"], "about": "Plane-wave PAW DFT on slabs in the DFT code, with no zero-point terms. A learned potential proposed the structures, r²SCAN+rVV10 converged them, and any other method is a single point on those. This sort of step missed our check against measurements. Against 4 measured apparent activation energies, of silanes with silica's OH and of water with Al–CH₃, with zero-point terms added, r²SCAN+rVV10 was off by 0.27 eV on average (31% of their mean size), and too low in 2. On the same structures the error was 0.26 eV (30%) in HSE06-D3(BJ), 0.28 eV (33%) in rev-vdW-DF2, 0.48 eV (56%) in RPBE. Of 5 differences over 0.3 eV between those cases, r²SCAN+rVV10 had the right sign in 3, and was off by 0.45 eV (55%) on average. One reference was measured in supercritical CO₂, and one is our slope through two measured rates. No barrier of a metal precursor, or on a nitride, was checked. As a rough test of energies, one molecule's ligand exchanges in r²SCAN+rVV10 released this share of a whole cycle's measured heat, which includes the film's condensation: 72% for Al₂O₃. RPBE has no dispersion term, so can put a state that dispersion binds, as it does a large adsorbed molecule, far too high. The methods' agreement is therefore also counted without it."}], "members": [{"member": "acac", "note": "Its own record lists a doubt.", "r²SCAN+rVV10": 1.01, "HSE06-D3(BJ)": 1.0, "rev-vdW-DF2": 0.95, "RPBE": 0.58, "ωB97M-V": 1.04}, {"member": "dmap", "r²SCAN+rVV10": 1.44, "HSE06-D3(BJ)": 1.37, "rev-vdW-DF2": 1.33, "RPBE": 0.58, "ωB97M-V on a cluster": 1.41}, {"member": "hfac", "note": "Its own record lists a doubt.", "r²SCAN+rVV10": 0.94, "HSE06-D3(BJ)": 0.86, "rev-vdW-DF2": 0.82, "RPBE": 0.44, "ωB97M-V": 0.94}], "agreement": {"margin": 0.03, "all methods but RPBE and ωB97M-V on a cluster": {"on_each_member's_sign": {"agree": 3, "disagree": 0}, "on_each_pair's_order": {"agree": 3, "disagree": 0}}, "all methods": {"on_each_member's_sign": {"agree": 3, "disagree": 0}, "on_each_pair's_order": {"agree": 2, "disagree": 0, "too_close_to_tell": 1}}, "HSE06-D3(BJ) against r²SCAN+rVV10": {"on_each_member's_sign": {"agree": 3, "disagree": 0}, "on_each_pair's_order": {"agree": 3, "disagree": 0}, "mean_difference": -0.0533, "mean_absolute_difference_as_percent_of_the_mean_size": 4.7, "mean_absolute_difference_in_changes_between_members_as_percent_of_their_mean_size": 14.0}, "rev-vdW-DF2 against r²SCAN+rVV10": {"on_each_member's_sign": {"agree": 3, "disagree": 0}, "on_each_pair's_order": {"agree": 3, "disagree": 0}, "mean_difference": -0.0967, "mean_absolute_difference_as_percent_of_the_mean_size": 8.6, "mean_absolute_difference_in_changes_between_members_as_percent_of_their_mean_size": 12.0}, "ωB97M-V against r²SCAN+rVV10": {"on_each_member's_sign": {"agree": 2, "disagree": 0}, "on_each_pair's_order": {"agree": 1, "disagree": 0}, "mean_difference": 0.015, "mean_absolute_difference_as_percent_of_the_mean_size": 1.5, "mean_absolute_difference_in_changes_between_members_as_percent_of_their_mean_size": 42.9}, "RPBE against r²SCAN+rVV10": {"on_each_member's_sign": {"agree": 3, "disagree": 0}, "on_each_pair's_order": {"agree": 2, "disagree": 0, "too_close_to_tell": 1}, "mean_difference": -0.597, "mean_absolute_difference_as_percent_of_the_mean_size": 52.8, "mean_absolute_difference_in_changes_between_members_as_percent_of_their_mean_size": 86.0}}}]}